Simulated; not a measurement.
{"formula": "ZrPtAu", "space_group": "Cmcm", "property": "orbital make-up of the electronic states", "method": {"name": "r²SCAN, with Löwdin's projections of the states", "program": "our DFT code", "known_error": "In our tests on 61 crystals, our DFT code and VASP agreed within 0.05 eV on a centre and 1 point on a share nine times in ten, but another choice of orbitals often changes a share by 10 to 60% of itself, and typically moves a centre by 0.1 eV, or by 0.3 for an early metal's d and 0.7 for a metal's p."}, "notes": ["Our DFT code projects the states on free atoms' orbitals, made orthogonal by Löwdin's method, and our own script averages over energy, so counts and shares are approximate.", "A shell's centre is the mean energy of the middle 80% of its filled states, over all its element's atoms, and its marks are the means around their 10% and 90% points. Its count includes its share of the bonds, so a formally empty shell has one too.", "Energies are from the Fermi level, and states are counted down to −12 eV, or −17 for Zr 4d. A shell may have gaps between its marks, so its centre is a mean and needn't be a level. Weight in a distant band can pull a mark far out, and the centre too.", "Densities of states are of both spins, and are converged to about 5%, except beside narrow peaks and in dips. Those at the Fermi level are averaged over about 0.1 eV, so beside a steep edge they take in its tail.", "The rest of the states lies in shells that aren't named, such as most elements' outer s, or in no orbital, as between the atoms. Most metals' empty p shells aren't projected on, so their neighbours' counts and shares take in part of that weight.", "These states are calculated without spin–orbit coupling, which would split Au 5d and Pt 5d."], "structure": {"cell": {"a": 4.985, "b": 8.701, "c": 4.992}, "sites": [["Zr", "4c", 0, 0.2425, 0.25], ["Pt", "4c", 0, 0.9028, 0.25], ["Au", "4c", 0, 0.5762, 0.25]], "relaxed_in": "r²SCAN", "starting_structure": "a calculated one from the Alexandria database"}, "values": {"filled_shells": {"Zr 4d": {"electrons_per_atom": 3.0, "centre_eV": -3.08, "lower_mark_eV": -6.2, "upper_mark_eV": -0.6}, "Pt 5d": {"electrons_per_atom": 9.0, "centre_eV": -3.46, "lower_mark_eV": -5.6, "upper_mark_eV": -2.2}, "Au 5d": {"electrons_per_atom": 9.6, "centre_eV": -5.15, "lower_mark_eV": -6.4, "upper_mark_eV": -2.9}}, "states_at_the_fermi_level_per_eV_per_atom": 0.33, "mean_states_per_eV_per_atom_in_ranges_from_the_fermi_level": {"−1.5 to 0 eV": 0.38, "−0.3 to 0 eV": 0.33, "0 to 0.3 eV": 0.34, "0 to 1.5 eV": 0.45}, "shares_at_the_fermi_level_percent": {"Zr 4d": 52, "Pt 5d": 10, "Au 5d": 4, "the rest": 34}, "states_at_the_fermi_level_per_eV_per_atom_of_its_element": {"Zr 4d": 0.51, "Pt 5d": 0.099, "Au 5d": 0.037}}, "ground_state": {"method": "r²SCAN", "program": "our DFT code", "energy_above_hull_meV_per_atom": 0, "magnetic_order": "none"}, "notes_on_the_results": {"notes": ["Within 1.5 eV of the Fermi level the density of states, per eV and atom and averaged over about 0.1 eV, is highest (0.93) at the upper end of that range. Within 1.5 eV of the Fermi level it is lowest (0.23) at +0.75 eV."]}, "run_times": {"this_property": ["Our DFT code, r²SCAN single point with density of states (6 atoms, 448 k-points, 2,925-point k-mesh for the density of states): 19 s on 16 vCPUs (AMD EPYC)."]}}